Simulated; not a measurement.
{"material": "amorphous As₃₅Ge₃₀Se₃₅", "family": "infrared chalcogenide glasses", "design": {"base": "Ge", "second": "Se", "second_percent": 35, "third": "As", "third_percent": 35, "fourth": null, "fourth_percent": 0}, "nominal_atomic_percent": {"As": 35.0, "Ge": 30.0, "Se": 35.0}, "method": "One cell of this glass, which learned potentials quenched from the melt and DFT then relaxed. One cell's values scatter about the glass's. The melts were cooled under a load, which was chosen to bring six trial glasses near their measured densities. So fast a quench leaves more disorder than a real glass has, and the composition may really crystallise or unmix. VASP then calculated the cells in r²SCAN+rVV10 at one k-point, without spin. A cell counts as relaxed if no force is over 0.15 eV/Å. A learned potential proposes how the ions follow a strain or a field, and directions in which it slides are pinned. That can leave one cell's modulus a fifth too high. The moduli are Voigt's averages, an upper bound. Neighbours are counted within 0.4 Å of the sum of their covalent radii but not across four-membered rings, and their means are over the atoms. The mean bond length averages each kind of bond's median. The formation energy is from the elements' crystals and molecules, whose runs had their own cutoff and k-meshes, with no correction. The electrons' responses are plain r²SCAN's. The spectrum is of independent electrons on a finer mesh, with the empty bands raised by HSE06's shift. Tauc's line is fitted where α is 100,000 to 400,000 per cm. The index is at 1550 nm, from that spectrum alone. The index leaves out the defects' absorption, below the Tauc gap or under 0.25 eV in r²SCAN. A nearly gapless cell's index can be a fifth from the others'.", "check_against_measurements": {"summary": "Against measurements on chalcogenide films and glasses, this method's mean error, and its root-mean-square error in a change, were: density 3% low and 4% (32 cases, and 1 with no value); Young's modulus 14% low and 20% (32 cases); index 7% high and 11% (18 cases); dielectric constant κ 4% high and 24% (8 cases, and 2 with no value); Tauc gap 22% low and 29% (27 cases). Over amorphous materials of all sorts, they were 1% high and 2% for 50 bond lengths, and 1% high and 13% for 53 coordination numbers. Between like materials the Tauc gap did no better than predicting no change. There were too few cases to judge dielectric constant κ. No formation energy or thermal conductivity was compared.", "properties": {"density": {"bar": "met", "least_change_taken_as_resolved": "10%"}, "Young's modulus": {"bar": "missed, with an error in a change of 20%, against a bar of 13% and 44% for predicting no change", "least_change_taken_as_resolved": "22%"}, "refractive index": {"bar": "missed, with an error in a change of 11%, against a bar of 3.5% and 22% for predicting no change", "least_change_taken_as_resolved": "13%"}, "mean bond length": {"bar": "missed, with an error in a change of 2.7% among films, against a bar of 2% and 22% for predicting no change", "least_change_taken_as_resolved": "4%"}, "mean coordination number": {"bar": "missed, with an error in a change of 13% (15% among films), against a bar of 10% and 69% for predicting no change", "least_change_taken_as_resolved": "17%"}}, "failed": {"Tauc gap, between like materials": "an error in a change of 29%, against a bar of 9% and 24% for predicting no change"}}, "atoms_in_the_cell": {"As": 34, "Ge": 29, "Se": 34}, "density_g_per_cm3": 4.714, "youngs_modulus_gpa": 29.832, "mean_coordination": 2.948, "mean_bond_length_angstrom": 2.447, "formation_energy_ev_per_atom": -0.056, "static_dielectric_constant": 13.513, "refractive_index": 3.467, "tauc_gap_ev": 0.969, "bulk_modulus_gpa": 21.447, "shear_modulus_gpa": 11.762, "electronic_dielectric_constant": 10.137, "hse06_gap_between_levels_at_gamma_ev": 1.021, "failures": [], "structure_from_the_learned_potential": {"cubic_cell_side_angstrom": 13.737, "positions_angstrom": {"As": [[3.223, 2.018, 11.696], [1.874, 3.261, 0.784], [10.99, 2.652, 2.444], [4.714, 6.767, 5.616], [13.515, 2.278, 11.714], [11.451, 3.637, 11.438], [2.278, 1.781, 8.105], [1.708, 0.025, 9.856], [0.148, 2.782, 8.862], [7.425, 6.551, 8.767], [7.855, 1.432, 1.124], [6.016, 2.73, 9.268], [10.401, 9.866, 2.998], [3.645, 3.313, 9.645], [1.644, 3.863, 12.137], [0.719, 12.011, 8.354], [12.697, 8.888, 2.757], [1.092, 13.25, 6.305], [10.684, 12.27, 2.357], [10.186, 2.44, 9.669], [11.21, 5.07, 2.858], [11.845, 7.517, 13.669], [8.243, 0.508, 4.24], [13.437, 11.461, 13.194], [1.128, 13.519, 13.213], [6.032, 4.715, 7.758], [4.349, 12.562, 7.844], [8.664, 5.16, 0.434], [9.438, 7.298, 13.084], [8.271, 12.918, 2.165], [13.616, 1.761, 0.479], [12.242, 5.216, 0.635], [8.615, 2.714, 3.105], [13.094, 13.142, 3.002]], "Ge": [[5.541, 9.185, 10.531], [10.952, 9.212, 6.446], [7.198, 2.245, 12.582], [6.011, 8.058, 7.31], [5.42, 1.292, 1.645], [6.68, 5.595, 4.703], [13.114, 9.507, 5.172], [2.933, 7.502, 11.535], [12.132, 12.848, 8.342], [12.199, 1.601, 4.356], [0.056, 10.881, 1.81], [0.864, 5.49, 1.276], [5.752, 0.606, 4.06], [13.23, 5.005, 8.133], [0.509, 8.311, 8.428], [13.549, 6.837, 11.816], [9.798, 0.376, 10.907], [11.894, 1.564, 8.145], [6.609, 11.538, 8.023], [13.188, 5.011, 4.316], [6.32, 5.73, 1.161], [4.885, 2.783, 13.355], [2.658, 12.777, 1.237], [11.183, 12.202, 13.703], [5.743, 0.906, 7.601], [9.183, 9.23, 0.886], [6.359, 7.868, 2.418], [2.66, 11.826, 4.633], [13.145, 11.955, 5.154]], "Se": [[7.913, 4.367, 6.283], [7.238, 10.799, 10.211], [3.842, 12.708, 10.182], [4.65, 5.165, 13.317], [4.924, 2.109, 5.666], [6.907, 9.836, 1.302], [0.465, 2.916, 4.622], [11.619, 5.53, 9.878], [4.901, 12.97, 0.495], [1.237, 6.338, 3.483], [4.188, 9.471, 12.406], [7.442, 0.222, 11.357], [1.558, 7.451, 0.03], [0.917, 9.008, 10.744], [9.641, 10.678, 12.774], [2.123, 0.168, 3.285], [2.409, 10.47, 1.758], [12.106, 5.927, 6.244], [11.933, 8.782, 8.629], [8.206, 7.151, 3.755], [6.427, 7.014, 10.872], [11.014, 12.02, 6.363], [5.146, 12.137, 4.609], [4.202, 8.99, 8.57], [7.874, 13.506, 7.51], [1.501, 6.123, 8.543], [10.762, 0.723, 13.081], [4.485, 8.322, 3.807], [10.685, 12.06, 10.064], [8.219, 4.294, 11.944], [1.44, 9.044, 6.321], [5.611, 4.334, 2.968], [10.767, 2.224, 6.192], [7.277, 9.884, 6.445]]}}, "structure_relaxed_by_dft": {"cubic_cell_side_angstrom": 13.724, "positions_angstrom": {"As": [[3.189, 1.978, 11.707], [1.83, 3.22, 0.793], [11.062, 2.583, 2.597], [4.65, 6.746, 5.591], [13.405, 2.27, 11.695], [11.347, 3.667, 11.476], [2.26, 1.882, 8.077], [1.748, 0.07, 9.822], [0.123, 2.817, 8.965], [7.402, 6.524, 8.719], [7.879, 1.499, 1.182], [6.013, 2.67, 9.277], [10.374, 9.805, 2.915], [3.656, 3.302, 9.673], [1.594, 3.84, 12.13], [0.724, 12.008, 8.354], [12.69, 8.845, 2.768], [1.116, 13.278, 6.316], [10.657, 12.213, 2.342], [10.064, 2.424, 9.725], [11.224, 5.018, 2.848], [11.864, 7.56, 13.631], [8.267, 0.408, 4.191], [13.446, 11.401, 13.113], [1.113, 13.48, 13.146], [5.967, 4.666, 7.767], [4.368, 12.521, 7.756], [8.699, 5.119, 0.396], [9.471, 7.238, 12.985], [8.233, 12.881, 1.999], [13.55, 1.692, 0.507], [12.26, 5.231, 0.623], [8.687, 2.694, 3.206], [13.26, 13.023, 2.894]], "Ge": [[5.517, 9.195, 10.512], [10.938, 9.303, 6.456], [7.172, 2.228, 12.611], [5.96, 8.047, 7.274], [5.416, 1.36, 1.658], [6.641, 5.611, 4.695], [13.125, 9.51, 5.173], [2.934, 7.462, 11.541], [12.114, 12.901, 8.341], [12.161, 1.533, 4.642], [0.102, 10.821, 1.76], [0.878, 5.472, 1.305], [5.78, 0.622, 4.059], [13.149, 5.006, 8.111], [0.526, 8.33, 8.43], [13.593, 6.853, 11.804], [9.737, 0.346, 10.942], [11.809, 1.619, 8.211], [6.636, 11.53, 7.961], [13.186, 5.028, 4.347], [6.364, 5.77, 1.149], [4.86, 2.803, 13.35], [2.685, 12.732, 1.176], [11.194, 12.109, 13.681], [5.729, 0.896, 7.554], [9.198, 9.158, 0.802], [6.357, 7.905, 2.414], [2.649, 11.756, 4.69], [13.195, 11.959, 5.113]], "Se": [[7.866, 4.375, 6.286], [7.263, 10.763, 10.14], [3.889, 12.729, 10.109], [4.685, 5.187, 13.294], [4.892, 2.124, 5.637], [6.936, 9.861, 1.274], [0.439, 2.964, 4.82], [11.553, 5.526, 9.904], [4.92, 13.02, 0.444], [1.28, 6.338, 3.494], [4.221, 9.44, 12.434], [7.391, 0.132, 11.51], [1.588, 7.438, 0.069], [0.997, 9.036, 10.73], [9.678, 10.593, 12.682], [2.054, 0.089, 3.251], [2.479, 10.428, 1.693], [12.035, 6.011, 6.205], [11.94, 8.852, 8.622], [8.167, 7.208, 3.811], [6.407, 7.029, 10.835], [11.044, 12.096, 6.3], [5.147, 12.142, 4.55], [4.168, 9.014, 8.545], [7.896, 13.537, 7.511], [1.451, 6.119, 8.575], [10.808, 0.657, 13.057], [4.465, 8.343, 3.79], [10.596, 12.057, 9.993], [8.164, 4.283, 11.901], [1.467, 8.987, 6.287], [5.61, 4.353, 2.95], [10.664, 2.449, 6.351], [7.257, 9.853, 6.371]]}}, "run_times": ["melt and quench on a learned NEP in LAMMPS, and an anneal on PET-MAD-S 1.6, 6 runs (97 to 103 atoms): 1,008 to 1,659 s each on 4 vCPUs (AMD EPYC).", "r²SCAN+rVV10 relaxation in VASP, 6 runs (97 to 103 atoms): 287 to 1,244 s each on 16 vCPUs (AMD EPYC, Intel Xeon).", "r²SCAN response to a field in VASP, 4 runs (97 to 103 atoms): 1,542 to 3,059 s each on 16 vCPUs (AMD EPYC).", "r²SCAN+rVV10 force constants in VASP, 4 runs (97 to 103 atoms): 534 to 862 s each on 16 vCPUs (AMD EPYC).", "r²SCAN+rVV10 elastic constants in VASP, 6 runs (97 to 103 atoms): 588 to 1,104 s each on 16 vCPUs (AMD EPYC).", "HSE06 levels in VASP, 4 runs (97 to 103 atoms): 221 to 532 s each on 16 vCPUs (AMD EPYC).", "r²SCAN optical spectrum in VASP, 4 runs (97 to 103 atoms): 378 to 640 s each on 16 vCPUs (AMD EPYC, Intel Xeon)."]}